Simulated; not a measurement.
{"material": "amorphous Si₀.₉Ga₀.₁O₁.₆₇N₀.₁₉ on monolayer MoTe₂", "family": "amorphous insulators on monolayer channels", "design": {"channel": "MoTe2", "host": "Si", "guest": "Ga", "share": 0.1, "nitrogen": 0.1}, "what": "one periodic stack of amorphous Si₀.₉Ga₀.₁O₁.₆₇N₀.₁₉ and monolayer MoTe₂, with two interfaces", "formula": "Ga6Mo12H8N12O97Si51Te24", "method": "A stack is periodic, with one perfect trigonal prismatic sheet of 12 formula units between the two faces of a film of the insulator. The film was melted and quenched alone by the learned potential PET-MAD, with every mass set to 25 u, and four hydrogens on each face, which extra anions balance (two H₂O in an oxide). Restraints kept it within 21 Å, the anions apart, and each hydrogen on an anion near its face. That potential, with D3's dispersion, laid the sheet on the film and set the stack's height. Then r²SCAN+rVV10 relaxed its atoms for up to about eight steps at Γ, and r²SCAN at one other k-point lined up the sheet and the film's middle by the potentials at their atoms. The insulator's edges are medians over 6 cells of the glass alone, which PET-MAD quenched and r²SCAN relaxed. They are from PBE0 with 1/ε∞ of exact exchange, in one snapshot of PET-MAD's zero-point and 300 K vibrations. The sheet is cut from the 2H crystal, as r²SCAN+rVV10 relaxes that. Its edges are the free sheet's in HSE06, each moved as spin–orbit coupling moves r²SCAN's. The code is our DFT code, but for the crystal, the spin–orbit shifts and the glass's ε∞, which are VASP's.", "check_against_measurements": {"summary": "This method failed its check, against 20 barriers for holes by photoemission on MoS₂ and WS₂ of one or more layers. A change of insulator was 1.31 eV off (root mean square), where 0.5 was allowed and predicting no change gives 1.28. The values were 1.0 eV off, and the worst, one each of TiO₂ and ZnO, 2.5 eV. Three changes of channel on silica were 0.95 eV off, against 0.57. Six conduction edges by internal photoemission were from 0.4 eV too low to 1.4 eV too high. These figures are from before hydrogen was tethered to the anions in the melt. The channel's gap, which the barrier for electrons subtracts, is unchecked, as are the density, the permittivity and the bonds.", "properties": {}}, "caveats": ["The barriers rest on the dipoles of the film's faces, which the potential and the assumed amount of hydrogen set, and the standard errors leave that out. The potential feels no long-range field, and nothing keeps a film unpolarised. So a stack's barriers are for the film's middle, between faces whose own can differ by 2 eV. An insulator that is grown on a sheet may meet it quite differently, and its screening of the sheet's gap isn't included.", "A stack has a gap if r²SCAN gives it over 0.3 eV at its one k-point. The others are averaged in, and the mean is unsound if they are the majority.", "By our own rule, a cell is partly crystallised if its cations' strongest Bragg peak is over half a perfect crystal's. Glassy ones have 0.15 to 0.4 of it, and some lie between.", "The hybrid's gaps of these glasses can miss those of real films by about 2 eV either way. Silica's is 9.9 eV against a measured 8.9 (Afanas'ev and Stesmans, 2000).", "The quick quench leaves defects in some films, such as molecules of water, or silicon with under four anions."], "against_photoemission": "This very pair wasn't compared. In the check's SiO₂ on multilayer MoTe₂, the insulator's conduction edge over the channel's valence edge is 0.28 eV below one group's measured value. Nitrogen moves the valence edge, and this design may miss by another amount.", "this_stack": {"electron_barrier_ev": 1.677, "hole_barrier_ev": 5.123, "r2scan_gap_at_one_k_point_ev": 1.528}, "mean_of_all_stacks": {"electron_barrier_ev": 2.144, "hole_barrier_ev": 4.65, "percent_with_a_gap": 75.0}, "partly_crystallised": false, "strongest_bragg_peak_of_the_cations": 0.136, "closest_pair_across_without_hydrogen": {"atoms": "Te–O", "angstrom": 3.28}, "hydrogens_on_no_anion": 0, "oxygens_with_two_or_more_hydrogens": 1, "silicons_with_under_four_anions": 0, "quench_ps": 13.8, "structure_from_learned_potential": {"lattice_angstrom": [[12.271, 0.0, 0.0], [-6.135, 10.627, 0.0], [0.0, 0.0, 26.11]], "sites_fractional": [["Mo", 0.1896, 0.7002, 0.0559], ["Te", 0.8564, 0.3658, 0.9858], ["Te", 0.8572, 0.3663, 0.1228], ["Mo", 0.3563, 0.0354, 0.0551], ["Te", 0.0236, 0.7011, 0.9866], ["Te", 0.022, 0.7, 0.1241], ["Mo", 0.1911, 0.2015, 0.0544], ["Te", 0.8559, 0.8675, 0.9867], ["Te", 0.8572, 0.869, 0.1249], ["Mo", 0.357, 0.5344, 0.0554], ["Te", 0.0232, 0.2002, 0.9862], ["Te", 0.025, 0.2023, 0.1226], ["Mo", 0.5242, 0.868, 0.0565], ["Te", 0.192, 0.5355, 0.9862], ["Te", 0.1902, 0.5337, 0.1242], ["Mo", 0.5233, 0.3686, 0.0541], ["Te", 0.1891, 0.0333, 0.9862], ["Te", 0.19, 0.0353, 0.124], ["Mo", 0.691, 0.7016, 0.0564], ["Te", 0.3565, 0.368, 0.9853], ["Te", 0.3574, 0.3676, 0.1234], ["Mo", 0.8558, 0.0342, 0.0553], ["Te", 0.5254, 0.7013, 0.9879], ["Te", 0.5231, 0.7003, 0.125], ["Mo", 0.6893, 0.1996, 0.0544], ["Te", 0.357, 0.8686, 0.9881], ["Te", 0.3563, 0.8686, 0.1246], ["Mo", 0.8562, 0.5337, 0.0549], ["Te", 0.5227, 0.2009, 0.9858], ["Te", 0.5238, 0.2025, 0.122], ["Mo", 0.0228, 0.8677, 0.0556], ["Te", 0.6902, 0.536, 0.9862], ["Te", 0.6893, 0.5324, 0.1242], ["Mo", 0.0251, 0.3686, 0.0544], ["Te", 0.6884, 0.032, 0.9862], ["Te", 0.6906, 0.0356, 0.1247], ["Si", 0.6521, 0.8239, 0.6966], ["Si", 0.1181, 0.4981, 0.594], ["O", 0.1598, 0.5012, 0.7755], ["Si", 0.5136, 0.7988, 0.8384], ["O", 0.2055, 0.8979, 0.5626], ["O", 0.6569, 0.8652, 0.859], ["Si", 0.3406, 0.2486, 0.2642], ["O", 0.371, 0.7583, 0.3242], ["O", 0.7549, 0.425, 0.6347], ["Si", 0.4541, 0.5708, 0.5089], ["N", 0.1681, 0.6839, 0.3859], ["Si", 0.8769, 0.9419, 0.5282], ["O", 0.5096, 0.7121, 0.4903], ["Si", 0.0907, 0.9836, 0.4548], ["Si", 0.7577, 0.1413, 0.3722], ["Si", 0.1602, 0.1703, 0.3744], ["Si", 0.2967, 0.0243, 0.3325], ["O", 0.1025, 0.4574, 0.536], ["O", 0.8527, 0.0227, 0.4848], ["O", 0.503, 0.2816, 0.7062], ["O", 0.5975, 0.284, 0.3202], ["O", 0.8041, 0.2624, 0.3346], ["Si", 0.6773, 0.4836, 0.8332], ["N", 0.7743, 0.2029, 0.6511], ["O", 0.4493, 0.5722, 0.3397], ["Ga", 0.9935, 0.0357, 0.6353], ["Ga", 0.4982, 0.7695, 0.4284], ["N", 0.1321, 0.6519, 0.5923], ["O", 0.3398, 0.861, 0.7418], ["O", 0.9472, 0.6439, 0.4261], ["O", 0.7602, 0.8076, 0.5488], ["O", 0.364, 0.8257, 0.5545], ["O", 0.3773, 0.7475, 0.6453], ["Si", 0.1536, 0.4091, 0.4888], ["O", 0.3504, 0.6242, 0.4172], ["O", 0.3223, 0.1126, 0.2821], ["N", 0.3018, 0.4532, 0.8274], ["Si", 0.229, 0.7423, 0.326], ["N", 0.9839, 0.7205, 0.6547], ["Si", 0.0991, 0.2338, 0.2626], ["O", 0.6335, 0.3805, 0.5155], ["O", 0.3588, 0.105, 0.6338], ["Si", 0.6294, 0.7387, 0.5836], ["Si", 0.7966, 0.9627, 0.8368], ["O", 0.3019, 0.4655, 0.5043], ["N", 0.1447, 0.6152, 0.6941], ["O", 0.5222, 0.5055, 0.479], ["O", 0.4821, 0.6825, 0.8014], ["Si", 0.2114, 0.5681, 0.3971], ["Ga", 0.8323, 0.4393, 0.5134], ["O", 0.8295, 0.4825, 0.3509], ["O", 0.6332, 0.5176, 0.6914], ["Si", 0.7538, 0.3562, 0.3172], ["O", 0.1069, 0.8524, 0.7368], ["O", 0.5412, 0.1291, 0.2363], ["O", 0.8748, 0.723, 0.7497], ["O", 0.5375, 0.9852, 0.6284], ["O", 0.6944, 0.4945, 0.4252], ["O", 0.1617, 0.7316, 0.4882], ["Si", 0.4915, 0.9151, 0.7466], ["Si", 0.7842, 0.749, 0.7863], ["O", 0.9234, 0.0348, 0.5772], ["O", 0.8441, 0.283, 0.8296], ["N", 0.826, 0.0642, 0.7847], ["Si", 0.9575, 0.1344, 0.4483], ["O", 0.1512, 0.6236, 0.2835], ["O", 0.5768, 0.8363, 0.5779], ["O", 0.8542, 0.871, 0.824], ["O", 0.2311, 0.8693, 0.6575], ["O", 0.9364, 0.9185, 0.691], ["O", 0.2296, 0.0882, 0.4748], ["Si", 0.4907, 0.03, 0.4141], ["Si", 0.973, 0.8065, 0.7058], ["O", 0.8286, 0.3299, 0.559], ["Si", 0.2516, 0.9117, 0.721], ["O", 0.4773, 0.3058, 0.235], ["O", 0.5103, 0.9132, 0.8075], ["O", 0.9717, 0.3532, 0.7186], ["O", 0.9539, 0.5101, 0.7773], ["O", 0.864, 0.0848, 0.8764], ["O", 0.4071, 0.7456, 0.8824], ["Si", 0.9333, 0.27, 0.6663], ["Si", 0.5367, 0.29, 0.5627], ["O", 0.2613, 0.3181, 0.3925], ["Si", 0.3219, 0.4326, 0.3484], ["O", 0.8406, 0.4052, 0.4477], ["O", 0.9098, 0.6006, 0.5345], ["O", 0.6415, 0.1258, 0.4073], ["N", 0.4607, 0.4551, 0.7674], ["O", 0.2262, 0.8734, 0.3156], ["O", 0.0052, 0.378, 0.624], ["O", 0.4178, 0.0455, 0.3642], ["O", 0.8191, 0.8917, 0.3149], ["N", 0.2069, 0.4788, 0.343], ["O", 0.0637, 0.0651, 0.7742], ["Si", 0.4626, 0.8472, 0.6002], ["Si", 0.1473, 0.4268, 0.8287], ["Si", 0.4389, 0.6782, 0.3035], ["Si", 0.8308, 0.507, 0.4118], ["O", 0.1191, 0.3764, 0.2529], ["O", 0.5982, 0.2156, 0.5897], ["Si", 0.5589, 0.4169, 0.736], ["Si", 0.9007, 0.1872, 0.8281], ["O", 0.4613, 0.2856, 0.4429], ["Si", 0.3657, 0.1764, 0.6878], ["O", 0.6425, 0.7413, 0.6475], ["O", 0.2402, 0.5144, 0.6257], ["Si", 0.4032, 0.3852, 0.8273], ["Si", 0.0527, 0.4986, 0.7389], ["O", 0.4568, 0.8904, 0.4241], ["Si", 0.0983, 0.7337, 0.432], ["O", 0.581, 0.788, 0.2902], ["O", 0.5257, 0.8184, 0.7191], ["O", 0.1216, 0.4689, 0.4399], ["O", 0.7116, 0.6289, 0.8231], ["O", 0.2217, 0.0798, 0.3658], ["N", 0.8037, 0.4741, 0.8601], ["O", 0.5817, 0.0521, 0.7214], ["O", 0.3493, 0.5723, 0.7177], ["O", 0.6382, 0.8144, 0.3895], ["Si", 0.5821, 0.2708, 0.257], ["Si", 0.2142, 0.7717, 0.5454], ["O", 0.5342, 0.4229, 0.8607], ["O", 0.341, 0.592, 0.2571], ["Si", 0.2875, 0.6143, 0.6728], ["Si", 0.3928, 0.5481, 0.7739], ["O", 0.4041, 0.1996, 0.5369], ["Si", 0.7435, 0.2941, 0.609], ["O", 0.061, 0.2574, 0.4815], ["O", 0.3201, 0.0606, 0.7307], ["O", 0.5929, 0.1223, 0.8767], ["O", 0.5285, 0.3809, 0.6057], ["Si", 0.114, 0.7031, 0.6507], ["O", 0.0974, 0.1885, 0.3218], ["O", 0.7293, 0.6126, 0.6034], ["O", 0.9626, 0.1332, 0.2395], ["O", 0.9887, 0.9215, 0.5023], ["O", 0.7054, 0.7854, 0.746], ["Si", 0.6562, 0.0549, 0.6681], ["O", 0.3197, 0.2343, 0.8223], ["O", 0.4378, 0.0697, 0.464], ["Si", 0.9139, 0.4385, 0.8335], ["O", 0.1237, 0.011, 0.6244], ["Si", 0.1953, 0.5154, 0.2812], ["Ga", 0.8888, 0.6477, 0.5949], ["O", 0.9779, 0.1609, 0.6763], ["O", 0.5148, 0.5991, 0.5676], ["Si", 0.6569, 0.4832, 0.6346], ["O", 0.214, 0.2242, 0.2327], ["O", 0.7067, 0.02, 0.3342], ["O", 0.2672, 0.2234, 0.6999], ["Si", 0.3796, 0.1577, 0.4766], ["O", 0.1111, 0.8734, 0.4282], ["Si", 0.5771, 0.4189, 0.4627], ["O", 0.8784, 0.1639, 0.4064], ["O", 0.3509, 0.3522, 0.3051], ["O", 0.0538, 0.2748, 0.8242], ["O", 0.6542, 0.4131, 0.7783], ["Ga", 0.2211, 0.1744, 0.7668], ["O", 0.7296, 0.9734, 0.6784], ["N", 0.0462, 0.0768, 0.4186], ["Si", 0.6848, 0.8764, 0.3345], ["Ga", 0.9358, 0.0554, 0.7379], ["N", 0.7417, 0.3749, 0.2523], ["O", 0.0522, 0.4696, 0.8608], ["Si", 0.2309, 0.9808, 0.6134], ["H", 0.803, 0.3917, 0.2238], ["H", 0.9139, 0.0598, 0.2609], ["H", 0.5869, 0.0932, 0.2523], ["H", 0.8825, 0.9215, 0.3413], ["H", 0.5658, 0.0652, 0.848], ["H", 0.8188, 0.4974, 0.8978], ["H", 0.6688, 0.1952, 0.8648], ["H", 0.397, 0.8064, 0.9025]]}, "structure_after_r2scan": {"lattice_angstrom": [[12.271, 0.0, 0.0], [-6.135, 10.627, 0.0], [0.0, 0.0, 26.11]], "sites_fractional": [["Mo", 0.227, 0.7454, 0.0539], ["Te", 0.8959, 0.4143, 0.986], ["Te", 0.8965, 0.4149, 0.1216], ["Mo", 0.395, 0.083, 0.053], ["Te", 0.0621, 0.748, 0.9847], ["Te", 0.0618, 0.7485, 0.1227], ["Mo", 0.2291, 0.2466, 0.053], ["Te", 0.8954, 0.9152, 0.9852], ["Te", 0.8973, 0.9168, 0.1226], ["Mo", 0.394, 0.5818, 0.0543], ["Te", 0.0622, 0.2482, 0.9844], ["Te", 0.0636, 0.2485, 0.1213], ["Mo", 0.5638, 0.9156, 0.0545], ["Te", 0.229, 0.5808, 0.9846], ["Te", 0.2283, 0.5812, 0.1238], ["Mo", 0.5634, 0.4178, 0.0532], ["Te", 0.2289, 0.0814, 0.9835], ["Te", 0.2301, 0.0818, 0.1226], ["Mo", 0.7302, 0.7478, 0.0546], ["Te", 0.3948, 0.4161, 0.9848], ["Te", 0.3948, 0.4144, 0.1223], ["Mo", 0.8942, 0.0823, 0.0535], ["Te", 0.5638, 0.7477, 0.9866], ["Te", 0.5625, 0.748, 0.1235], ["Mo", 0.7277, 0.2461, 0.0535], ["Te", 0.3955, 0.9144, 0.9863], ["Te", 0.3945, 0.9151, 0.1223], ["Mo", 0.8946, 0.5828, 0.0537], ["Te", 0.5629, 0.2505, 0.9843], ["Te", 0.5627, 0.2504, 0.1207], ["Mo", 0.0641, 0.9162, 0.0534], ["Te", 0.7293, 0.5835, 0.9845], ["Te", 0.7287, 0.5812, 0.1236], ["Mo", 0.0651, 0.4162, 0.0535], ["Te", 0.7269, 0.0805, 0.9846], ["Te", 0.7292, 0.0821, 0.1236], ["Si", 0.6452, 0.8145, 0.6967], ["Si", 0.1088, 0.489, 0.5941], ["O", 0.1533, 0.4903, 0.7749], ["Si", 0.5069, 0.7926, 0.8389], ["O", 0.2002, 0.8891, 0.5628], ["O", 0.6515, 0.8558, 0.8574], ["Si", 0.3362, 0.2421, 0.265], ["O", 0.367, 0.7487, 0.3279], ["O", 0.7467, 0.4145, 0.634], ["Si", 0.4433, 0.5602, 0.5103], ["N", 0.1576, 0.6712, 0.386], ["Si", 0.8688, 0.9306, 0.5284], ["O", 0.4919, 0.7016, 0.494], ["Si", 0.0815, 0.972, 0.4541], ["Si", 0.7519, 0.1292, 0.3731], ["Si", 0.1485, 0.1584, 0.3736], ["Si", 0.2899, 0.0165, 0.3331], ["O", 0.094, 0.4464, 0.5364], ["O", 0.8432, 0.0108, 0.4853], ["O", 0.4934, 0.2732, 0.7067], ["O", 0.5892, 0.2706, 0.3193], ["O", 0.7955, 0.2494, 0.3357], ["Si", 0.6708, 0.4742, 0.8335], ["N", 0.765, 0.1926, 0.6505], ["O", 0.441, 0.5604, 0.3453], ["Ga", 0.9872, 0.0272, 0.6353], ["Ga", 0.48, 0.7596, 0.4319], ["N", 0.1245, 0.6431, 0.5925], ["O", 0.3323, 0.8508, 0.7419], ["O", 0.9374, 0.629, 0.4272], ["O", 0.752, 0.7962, 0.549], ["O", 0.356, 0.8132, 0.5542], ["O", 0.368, 0.737, 0.6452], ["Si", 0.1442, 0.3961, 0.4895], ["O", 0.336, 0.6116, 0.4207], ["O", 0.3183, 0.1061, 0.2833], ["N", 0.2952, 0.4447, 0.8275], ["Si", 0.2252, 0.7337, 0.327], ["N", 0.9764, 0.7113, 0.6543], ["Si", 0.0942, 0.2283, 0.2617], ["O", 0.623, 0.3722, 0.5157], ["O", 0.3502, 0.0972, 0.6342], ["Si", 0.6222, 0.7265, 0.5844], ["Si", 0.7917, 0.9532, 0.8365], ["O", 0.2921, 0.4508, 0.5058], ["N", 0.1364, 0.6053, 0.6944], ["O", 0.5163, 0.5019, 0.4789], ["O", 0.4712, 0.6754, 0.8013], ["Si", 0.1991, 0.5542, 0.398], ["Ga", 0.8223, 0.4261, 0.5125], ["O", 0.8192, 0.4689, 0.3506], ["O", 0.627, 0.5085, 0.6912], ["Si", 0.7449, 0.3419, 0.3165], ["O", 0.0993, 0.8411, 0.7364], ["O", 0.5269, 0.1183, 0.2335], ["O", 0.8671, 0.7135, 0.7492], ["O", 0.5288, 0.975, 0.6275], ["O", 0.6852, 0.485, 0.4252], ["O", 0.1525, 0.7206, 0.4883], ["Si", 0.4845, 0.906, 0.7466], ["Si", 0.7779, 0.7401, 0.7865], ["O", 0.9146, 0.0229, 0.5775], ["O", 0.8382, 0.2728, 0.8303], ["N", 0.8204, 0.0549, 0.7844], ["Si", 0.9491, 0.1233, 0.4495], ["O", 0.1506, 0.6175, 0.2838], ["O", 0.5698, 0.8247, 0.5798], ["O", 0.8501, 0.8624, 0.8236], ["O", 0.2241, 0.8604, 0.6576], ["O", 0.928, 0.9083, 0.6904], ["O", 0.2218, 0.0752, 0.4736], ["Si", 0.4814, 0.0211, 0.416], ["Si", 0.9653, 0.797, 0.7055], ["O", 0.8174, 0.3157, 0.5579], ["Si", 0.2444, 0.9021, 0.7213], ["O", 0.4721, 0.3002, 0.2362], ["O", 0.5061, 0.9074, 0.8071], ["O", 0.9636, 0.3426, 0.7186], ["O", 0.9461, 0.4992, 0.7778], ["O", 0.8607, 0.0755, 0.8756], ["O", 0.4019, 0.7434, 0.8829], ["Si", 0.9241, 0.2609, 0.666], ["Si", 0.5264, 0.2809, 0.5627], ["O", 0.2487, 0.3044, 0.3938], ["Si", 0.3127, 0.4204, 0.3504], ["O", 0.8263, 0.3897, 0.4469], ["O", 0.9011, 0.5856, 0.5351], ["O", 0.6325, 0.1077, 0.4075], ["N", 0.4541, 0.448, 0.7676], ["O", 0.2242, 0.8656, 0.3169], ["O", 0.9935, 0.3713, 0.6242], ["O", 0.4083, 0.0409, 0.3676], ["O", 0.8094, 0.8623, 0.3267], ["N", 0.1992, 0.4684, 0.3442], ["O", 0.056, 0.0525, 0.7715], ["Si", 0.4544, 0.8361, 0.6001], ["Si", 0.1408, 0.4171, 0.8286], ["Si", 0.4351, 0.6676, 0.3079], ["Si", 0.82, 0.4939, 0.4112], ["O", 0.1164, 0.3718, 0.2533], ["O", 0.5876, 0.2054, 0.5893], ["Si", 0.5519, 0.409, 0.7362], ["Si", 0.8952, 0.1777, 0.8279], ["O", 0.4499, 0.2797, 0.4434], ["Si", 0.3561, 0.1671, 0.6886], ["O", 0.637, 0.7304, 0.6484], ["O", 0.2298, 0.503, 0.6261], ["Si", 0.3973, 0.3775, 0.8278], ["Si", 0.0447, 0.4881, 0.7393], ["O", 0.4361, 0.8787, 0.4276], ["Si", 0.0884, 0.7212, 0.4319], ["O", 0.5784, 0.7749, 0.2958], ["O", 0.5186, 0.8095, 0.7186], ["O", 0.109, 0.4531, 0.4406], ["O", 0.7049, 0.6196, 0.8227], ["O", 0.2078, 0.0661, 0.3651], ["N", 0.7965, 0.4636, 0.8602], ["O", 0.5733, 0.0423, 0.7205], ["O", 0.3429, 0.5632, 0.7172], ["O", 0.623, 0.8065, 0.3958], ["Si", 0.5746, 0.2598, 0.2556], ["Si", 0.2067, 0.7619, 0.5452], ["O", 0.528, 0.4148, 0.8605], ["O", 0.3405, 0.5829, 0.2609], ["Si", 0.2786, 0.6039, 0.673], ["Si", 0.385, 0.54, 0.7741], ["O", 0.3925, 0.1928, 0.5374], ["Si", 0.7336, 0.2827, 0.6081], ["O", 0.0528, 0.2439, 0.4839], ["O", 0.3128, 0.0506, 0.7305], ["O", 0.5663, 0.1327, 0.8672], ["O", 0.5197, 0.3713, 0.6063], ["Si", 0.1062, 0.6937, 0.651], ["O", 0.088, 0.1798, 0.3212], ["O", 0.7213, 0.6021, 0.6027], ["O", 0.959, 0.133, 0.2364], ["O", 0.9814, 0.9114, 0.5025], ["O", 0.6992, 0.7782, 0.7465], ["Si", 0.6473, 0.0441, 0.6674], ["O", 0.3138, 0.2267, 0.822], ["O", 0.4393, 0.0703, 0.4666], ["Si", 0.9073, 0.4282, 0.8344], ["O", 0.1144, 0.9984, 0.6241], ["Si", 0.1929, 0.5085, 0.2821], ["Ga", 0.881, 0.6363, 0.5948], ["O", 0.9698, 0.1527, 0.6753], ["O", 0.5062, 0.587, 0.5688], ["Si", 0.6491, 0.4733, 0.6344], ["O", 0.2105, 0.2191, 0.2338], ["O", 0.7107, 0.0081, 0.3363], ["O", 0.2573, 0.2137, 0.7005], ["Si", 0.3717, 0.1507, 0.4769], ["O", 0.0996, 0.8602, 0.4279], ["Si", 0.5678, 0.4119, 0.4629], ["O", 0.8729, 0.1587, 0.4088], ["O", 0.3454, 0.3425, 0.3077], ["O", 0.0481, 0.265, 0.8224], ["O", 0.6477, 0.4052, 0.778], ["Ga", 0.2118, 0.1683, 0.768], ["O", 0.7217, 0.9636, 0.6779], ["N", 0.0355, 0.0647, 0.4186], ["Si", 0.6794, 0.8616, 0.3407], ["Ga", 0.9271, 0.0449, 0.7371], ["N", 0.7352, 0.359, 0.2518], ["O", 0.0471, 0.46, 0.8602], ["Si", 0.2242, 0.9717, 0.6135], ["H", 0.7974, 0.3829, 0.2229], ["H", 0.9087, 0.0545, 0.2542], ["H", 0.5857, 0.0888, 0.2379], ["H", 0.8773, 0.9068, 0.3506], ["H", 0.5444, 0.0629, 0.8443], ["H", 0.8053, 0.4774, 0.8988], ["H", 0.6528, 0.1916, 0.8586], ["H", 0.3958, 0.8048, 0.9043]]}, "definitions": "The barrier for holes is the channel's valence edge less the insulator's, and that for electrons is the insulator's conduction edge less the channel's. By our own rule, the glass's valence edge passes over one filled level for every 20 anions, which in oxides usually puts it 0.2 to 0.7 eV under the highest, and with nitrogen can put it further. Its conduction edge passes over up to as many empty levels that are spread over fewer than ten atoms.", "run_times": ["r²SCAN and HSE06 on the channel in our DFT code, 2 runs (3 to 12 atoms): 17 to 235 s each on 16 vCPUs (AMD EPYC, Intel Xeon).", "melt, quench and vibrations of the glass with PET-MAD, 6 runs (117 atoms): 2,548 to 3,934 s each on 4 vCPUs (AMD EPYC).", "r²SCAN relaxation of the glass in our DFT code, 6 runs (117 atoms): 154 to 211 s each on 16 vCPUs (AMD EPYC).", "levels of the glass in our DFT code, once with HSE06 and twice with dielectric-dependent PBE0, 6 runs (117 atoms): 202 to 371 s each on 16 vCPUs (AMD EPYC).", "melt and quench of the film with PET-MAD, 16 runs (174 atoms): 1,606 to 3,369 s each on 4 vCPUs (AMD EPYC, Intel Xeon).", "relaxation of the sheet on the film with PET-MAD and D3, 16 runs (210 atoms): 471 to 1,171 s each on 4 vCPUs (AMD EPYC, Intel Xeon).", "r²SCAN+rVV10 relaxation of the stack in our DFT code, 16 runs (210 atoms): 83 to 332 s each on 16 vCPUs (AMD EPYC)."]}